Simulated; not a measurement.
{"formula": "MnGa2Al6", "space_group": "P-62m", "property": "relaxed structure and formation energy", "method": {"name": "r²SCAN", "program": "dft", "known_error": "On magnetic metals in our tests, it missed measured formation enthalpies by 0.08 eV per atom and volumes by 2% on average. Its competing phases and elements may have used one too. Put on one zero, their energies agreed within 0.13 meV per atom in nine of ten, but about one magnetic run in fifty ended in another state."}, "notes": ["A learned potential took the relaxation's first steps, and DFT finished it. No distortion of lower symmetry was looked for, except any that an order of spins or orbitals brings, so the crystal may be unstable against one.", "The hull is built from a list of measured and predicted phases of these elements, in the same method. Most of those were relaxed by a learned potential and then loosely by DFT, which in a few left the potential's cell as it was.", "In our tests the cohesive energies of 22 transition metals missed by 0.4 eV per atom on average, and a compound carries its elements' errors in proportion.", "The states at the Fermi level are averaged over about 0.1 eV.", "A label such as Al1 counts that element's sites, in the structure's order.", "Our list of phases has no other structure of this formula, so none was compared.", "r²SCAN can give a metal moments that are too large, or that the real one lacks, and can choose the wrong order."], "values": {"formation_energy_eV_per_atom": -0.015, "energy_above_hull_meV_per_atom": 88, "cohesive_energy_eV_per_atom": 3.4, "band_gap_eV": 0.0, "states_at_fermi_level_per_eV_per_atom": 0.31, "unenhanced_sommerfeld_coefficient_mJ_per_K2_per_mol_of_atoms": 0.73, "density_g_per_cm3": 4.21, "volume_Å3_per_atom": 15.62, "magnetic_order": "ferromagnetic", "kind_of_order_is_decided_in_this_method": true, "net_moment_μB_per_formula_unit": 2.67, "dimensions_of_bonding": 3, "is_polar": false, "nearest_neighbours_Å": {"Mn–Al": 2.57, "Ga–Al": 2.66}, "neighbours": {"Mn": "9 Al (6 at 2.57 and 3 at 2.66 Å) and 2 Mn at 2.99 Å", "Ga": "9 Al (3 at 2.66 and 6 at 2.79 Å) and 2 Ga at 2.99 Å", "Al1": "1 Mn at 2.66 Å, 4 Ga at 2.79 Å and 8 Al (4 at 2.85, 2 at 2.99 and 2 at 3.01 Å)", "Al2": "2 Mn at 2.57 Å, 2 Ga at 2.66 Å and 8 Al (4 at 2.85, 2 at 2.99 and 2 at 3.01 Å) [anticuboctahedron]"}, "lowest_mixture_of_other_formulas": [{"formula": "Mn3Al10", "space_group": "P6_3/mmc", "share_of_atoms": 0.481, "formation_energy_eV_per_atom": -0.214, "structure_is_from": "the Materials Project"}, {"formula": "Al", "share_of_atoms": 0.296}, {"formula": "Ga", "share_of_atoms": 0.222}], "energy_above_that_mixture_meV_per_atom": 88}, "structure": {"cell": {"a": 7.362, "c": 2.995}, "sites": [["Mn", "1a", 0, 0, 0], ["Ga", "2d", "1/3", "2/3", 0.5], ["Al", "3f", 0.3619, 0, 0], ["Al", "3g", 0.7169, 0, 0.5]], "relaxed_in": "r²SCAN", "before_relaxation": {"source": "a calculated one from the Alexandria database", "space_group": "P-62m", "cell": {"a": 7.177, "c": 3.205}, "sites": [["Mn", "1a", 0, 0, 0], ["Ga", "2d", "1/3", "2/3", 0.5], ["Al", "3f", 0.3589, 0, 0], ["Al", "3g", 0.7395, 0, 0.5]]}}, "notes_on_the_results": {"notes": ["The formation energy is relative to antiferromagnetic δ-Mn (lower in r²SCAN than its usual form), α-Ga and fcc Al."]}, "run_times": {"relaxation_and_ground_state": ["The learned potential PET-OMat, first guess at the structure, which DFT may not use (9 atoms): 7 s on 4 vCPUs (Intel Xeon).", "r²SCAN single point, 16 runs: from 8 s (9 atoms, 432 k-points, light settings) to 71 s (36 atoms, 108 k-points, spin-polarised, light settings) on 4 vCPUs, summing to 7.5 min.", "r²SCAN single point, 9 runs (spin-polarised): from 9 s (18 atoms, 216 k-points, light settings) to 54 s (36 atoms, 144 k-points, light settings) on 16 vCPUs, summing to 3.1 min.", "r²SCAN single point, 2 runs (36 atoms, spin-polarised): 4 s (108 k-points, light settings) and 4 s (192 k-points) on one H100 GPU.", "r²SCAN relaxation, 3 runs (9 atoms): from 18 s (784 k-points, 4 steps) to 39 s (300 k-points, spin-polarised, 9 steps) on 4 vCPUs (Intel Xeon), summing to 80 s.", "r²SCAN relaxation, 4 runs (spin-polarised): from 12 s (9 atoms, 275 k-points, 7 steps) to 34 s (36 atoms, 100 k-points, 7 steps) on 16 vCPUs (AMD EPYC), summing to 99 s.", "r²SCAN relaxation, 5 runs (spin-polarised): from 4 s (9 atoms, 833 k-points, 5 steps) to 8 s (18 atoms, 384 k-points, 7 steps) on one H100 GPU, summing to 28 s.", "r²SCAN single point with band energies (9 atoms, 833 k-points, bands at 156 k-points, spin-polarised): 52 s on 4 vCPUs (Intel Xeon 6975P-C).", "Together these used 1.9 vCPU-hours and 35 s of an H100."]}}